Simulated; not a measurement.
{"formula": "EuIrIn4", "space_group": "Cmcm", "property": "optical response and colour of a metal", "method": {"name": "r²SCAN", "program": "dft", "known_error": "In our tests on 21 metals, its reflectance near 633 nm missed the measured one by 4 percentage points in the median, but by 19 to 28 in copper, TiN and AuAl₂, and in an earlier test by 38 in VN."}, "notes": ["The spectrum is that of independent particles, without local fields or spin–orbit coupling. The free electrons' damping isn't calculated, but taken as 0.1 eV. The transitions between bands are smeared by 0.1 eV, and their lifetimes, which would smooth peaks and dips, are left out.", "A reflectance is a flat surface's at normal incidence, and the colour is that of its mirror reflection in daylight. They and ε are means over polarisations. The film is free-standing and has that mean ε, and the sunlight is AM1.5G. The sphere is far smaller than the wavelength, and a value for a range is a mean over photon energy.", "These are the figures of the magnetic order that is given, and can change much with that order. The plasma energy and colour can be far off if the moments are false. r²SCAN misplaces the f levels of Eu, so the transitions from or to them are unreliable.", "The lowest plasmon is taken as the first energy at which ε₁ rises through zero with an ε₂ under 2, or under 5 if that zero is sharp. The strongest peak of energy loss can lie far higher. Over 8 eV ε₁ often grazes zero, so the plasmon can be many eV wide, and another zero could have counted. Its energy hasn't been tested against measurement.", "The remaining notes are on the crystal's structure and ground state.", "A real form can lie above another if it is made at high pressure or temperature. DFT can also misrank two forms, as r²SCAN puts rutile above anatase, and hcp Co above bcc.", "r²SCAN puts Eu's filled 4f levels too high, which narrows the gap of a compound of divalent Eu or closes it, and its volume can be 5% too small.", "r²SCAN can choose the wrong magnetic order in a metal."], "caution": "The crystal's structure or ground state is in some doubt; see the notes after the results.", "values": {"unscreened_plasma_energy_of_free_electrons_eV": 3.31, "least_unscreened_plasma_energy_over_polarisations_eV": 2.9, "polarisation_of_plasmon_and_onset": "along a", "lowest_plasmon_eV": 12.05, "interband_onset_eV": null, "reflectance_percent": {"450 nm": 56, "550 nm": 59, "633 nm": 59, "650 nm": 60}, "permittivity_at_633_nm": {"ε1": -4.6, "ε2": 18}, "interband_ε2": {"0.5 eV": 103, "0.75 eV": 60, "1 eV": 42, "1.25 eV": 32, "1.5 eV": 25, "2 eV": 18, "3 eV": 12, "5 eV": 6.4}, "plasmonic_quality_−ε1/ε2_at_633_nm": 0.25, "colour_CIELAB": {"L*": 81, "a*": 0, "b*": 2, "C*": 2}, "sunlight_absorbed_by_an_opaque_piece_percent": 36, "daylight_through_a_10_nm_film_percent": 24, "width_of_hyperbolic_range_eV": 0.0, "absorption_of_a_small_sphere_in_water_um2_per_um3": {"400 to 700 nm": 17, "700 to 1350 nm": 4.7}, "mean_interband_ε2_from_800_to_2500_nm": 48}, "structure": {"cell": {"a": 4.493, "b": 17.055, "c": 7.422}, "sites": [["Eu", "4c", 0, 0.3744, 0.25], ["Ir", "4c", 0, 0.7253, 0.25], ["In", "4a", 0, 0, 0], ["In", "4c", 0, 0.5693, 0.25], ["In", "8f", 0, 0.1853, 0.0483]], "relaxed_in": "r²SCAN", "starting_structure": "a measured one from the Crystallography Open Database"}, "ground_state": {"method": "r²SCAN", "program": "dft", "energy_above_hull_meV_per_atom": 12, "magnetic_order": "antiferromagnetic"}, "notes_on_the_results": {"notes": ["The free electrons' plasma energy is 3.31 eV (3.9 along a, 2.9 along b and 3.0 along c). The plasmon is given for light polarised along a, where the crystal conducts best. With the transitions between bands, the lowest plasmon lies at 12.05 eV, where that polarisation's ε₁ rises through zero and ε₂, with the free electrons' part, is 0.63.", "For light polarised along a, the ε₂ of the transitions between bands is already over 1 at 0.3 eV, the lowest energy that is looked at, so no onset is given. A clear window, in which it stays under 1 just above the plasmon, is looked for only where the plasmon lies under 5 eV.", "At 633 nm, by axis, ε is −8.8 + 15i along a, 2.9 + 21i along b and −8.0 + 20i along c. Depending on the polarisation, it reflects 63% along a, 52% along b and 63% along c, a contrast of 11 points.", "The absorption of a small sphere of it in water has no strong, clear peak between 0.5 and 5 eV, but rises to 82 μm² per μm³ by 5 eV. The sphere's plasmon needs ε₁ near −3.5 and a small ε₂.", "From 1.78 eV to 2.22 eV, ε₁ is negative for one polarisation and positive for another. But to count as hyperbolic it has to be larger in size than ε₂ in both, and no such range is 0.05 eV wide. Within that stretch it comes nearest at 2.00 eV, where ε is −8.1 + 14i along a, 3.0 + 21i along b and −7.9 + 20i along c.", "The remaining notes are on the crystal's structure and ground state.", "Another structure of this formula, one built by analogy with a form of CaIrIn₄, in space group Pmma, lies 7 meV per atom below the crystal.", "Spin–orbit coupling takes the ground state's density of states at the Fermi level from 0.50 to 0.66 per eV per atom. So large a change may come from a sharp peak, and is then unreliable."]}, "run_times": {"this_property": ["r²SCAN single point with independent-particle optics (24 atoms, 200 k-points, 400 bands, k·p interpolation between the k-points, spin-polarised): 9.7 min on 16 vCPUs (AMD EPYC)."]}}